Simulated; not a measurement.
{"material": "amorphous Ge₁₉In₁₆As₅Se₆₀", "nominal_atomic_percent": {"As": 5.0, "Ge": 19.0, "In": 16.0, "Se": 60.0}, "how_its_cells_were_made": "A learned potential (a NEP) cooled 6 melts of about 100 atoms (starting temperature 1200 K) at 0.7 K/ps, under 0.3 GPa, and another, PET-MAD, annealed them. VASP, in r²SCAN+rVV10 without spin, then relaxed each glass's atoms and volume at 0 K. The melts were cooled under a load, which was chosen to bring six trial glasses near their measured densities. So fast a quench leaves more disorder than a real glass has, and the composition may really crystallise or unmix.", "cell": "Number 2 of 6. One cell's values scatter about the glass's.", "atoms_in_the_cell": {"As": 5, "Ge": 19, "In": 17, "Se": 61}, "structure": {"method": "A learned potential's quench, last relaxed in r²SCAN+rVV10 by our DFT code.", "cubic_cell_side_angstrom": 14.231, "positions_angstrom": {"As": [[6.65, 6.31, 13.5], [0.71, 9.73, 1.48], [9.2, 7.79, 11.41], [1.95, 3.04, 11.55], [1.91, 11.41, 2.9]], "Ge": [[8.23, 5.49, 7.74], [6.38, 13.7, 12.37], [8.96, 13.44, 5.25], [13.07, 13.53, 10.55], [7.98, 2.96, 10.79], [1.26, 10.94, 7.94], [4.52, 9.27, 7.78], [5.26, 7.95, 0.48], [10.94, 4.51, 6.18], [8.4, 9.4, 14.1], [12.33, 13.32, 7.24], [13.75, 7.64, 13.73], [8.02, 14.06, 9.03], [4.82, 6.36, 5.75], [1.94, 13.87, 6.4], [12.71, 3.34, 0.97], [2.68, 4.89, 9.7], [1.19, 2.01, 8.84], [3.01, 5.53, 13.77]], "In": [[7.29, 0.12, 2.53], [12.09, 9.91, 3.47], [2.83, 3.65, 5.86], [5.02, 12.3, 9.3], [10.45, 1.76, 3.57], [11.62, 10.84, 12.91], [8.6, 7.43, 4.9], [13.32, 0.45, 13.6], [3.19, 0.71, 2.79], [4.94, 11.41, 5.07], [14.06, 4.51, 11.48], [11.75, 8.24, 6.86], [4.24, 11.77, 0.01], [8.22, 2.94, 0.01], [12.79, 8.47, 10.43], [4.82, 4.11, 2.67], [12.15, 6.23, 2.95]], "Se": [[10.52, 4.82, 8.46], [10.24, 8.08, 2.82], [7.04, 4.92, 1.34], [0.08, 8.44, 3.42], [11.59, 10.63, 5.83], [5.34, 1.58, 1.63], [11.78, 2.4, 5.73], [5.87, 0.44, 8.47], [12.31, 2.81, 12.92], [13.05, 11.25, 1.45], [2.49, 6.23, 5.41], [2.44, 3.22, 13.87], [4.14, 10.56, 2.68], [4.12, 13.28, 11.91], [11.33, 13.42, 12.26], [7.22, 9.09, 12.02], [7.46, 12.08, 3.91], [6.42, 1.88, 12.4], [2.34, 3.13, 3.19], [9.35, 0.9, 1.1], [0.76, 13.7, 11.91], [9.19, 8.2, 7.31], [5.57, 4.12, 5.23], [6.32, 10.77, 7.24], [12.69, 6.06, 5.51], [4.0, 13.98, 5.13], [6.9, 9.21, 1.69], [4.88, 5.4, 12.25], [3.63, 3.03, 8.28], [12.7, 1.02, 9.02], [1.53, 6.86, 12.45], [13.98, 9.88, 12.3], [10.94, 13.41, 3.98], [6.04, 7.85, 4.38], [12.27, 6.38, 11.97], [9.31, 12.68, 7.5], [9.7, 11.26, 0.35], [0.32, 12.25, 5.87], [6.69, 12.62, 0.23], [6.75, 4.3, 9.39], [13.4, 1.22, 1.84], [5.16, 7.0, 8.04], [10.46, 9.72, 10.61], [2.92, 9.84, 6.11], [0.29, 4.39, 8.82], [12.86, 11.67, 9.13], [3.88, 9.35, 13.39], [9.21, 4.29, 12.28], [0.82, 1.72, 6.24], [3.61, 6.56, 1.7], [7.7, 12.42, 10.8], [2.14, 13.14, 1.15], [13.91, 8.06, 8.24], [8.95, 4.83, 4.92], [14.02, 5.26, 1.38], [9.5, 1.49, 9.73], [10.71, 4.06, 2.1], [8.03, 1.38, 4.89], [9.92, 7.61, 13.74], [2.46, 13.19, 8.6], [3.91, 9.99, 9.92]]}}, "density": {"method": "The volume that VASP's r²SCAN+rVV10 gave after the learned potential's quench.", "known_error": "It was about 4% under the measured density in 32 chalcogenide glasses and films.", "g_per_cm3": 4.91}, "thermal_conductivity": {"method": "Calculated by the harmonic theory of Allen and Feldman, in r²SCAN+rVV10 without spin, by our plane-wave PAW DFT code. That relaxed the cell's atoms again at its volume, to 0.003 eV/Å, and found its force constants by perturbation theory, at 300 eV and Γ. They were interpolated to 4×4×4 wavevectors, with the long-ranged forces of the Born charges. A mode's diffusivity sums its couplings to the others by the heat flux, and we gave that sum's delta function a Gaussian's standard deviation of 0.41 meV, which is four spacings of the lower half of the modes. The modes have Bose–Einstein statistics, and the structure is frozen at every temperature. Anharmonicity, the long free paths of sound waves, any electrons' heat and a film's interfaces are left out.", "known_error": "It usually reads low, and it failed its check on changes. For about 35 chalcogenide glasses and films at room temperature, it gave a median of about 0.75 of the measured value, and 0.6 to 1.15 for eight in ten. Most bulk selenides read about 0.7, as did Ge₂Sb₂Te₅, the best-measured film, while one laboratory's films and two Te-rich glasses mostly read high. It followed the changes among bulk Ge–Ga–Se glasses, but among like tellurides it did worse than assuming none. Other temperatures are unchecked, and many such glasses soften or crystallise below 600 K.", "at_300_k_w_per_m_k": 0.172, "along_x_y_and_z_at_300_k_w_per_m_k": [0.16, 0.181, 0.176], "by_temperature_w_per_m_k": {"100 K": 0.152, "150 K": 0.164, "200 K": 0.168, "250 K": 0.171, "300 K": 0.172, "400 K": 0.174, "500 K": 0.174, "600 K": 0.175}}, "dielectric_response": {"method": "Perturbation theory in r²SCAN+rVV10 by our DFT code, on one shifted k-point, with the ions' part from the harmonic modes at Γ. One soft mode can dominate that part in a cell.", "known_error": "These weren't checked against measurements, and defect levels in a quenched cell's gap can inflate them. In 99 chalcogenide cells the electronic constant was a median 6% above that of a method in VASP, and the static one 9%. In this cell, the program warned that the k-points may be too few for this response.", "electronic_dielectric_constant": 8.1, "static_dielectric_constant": 15.0, "mean_born_charges_e": {"As": 0.98, "Ge": 2.47, "In": 2.98, "Se": -1.68}}, "run_times": ["r²SCAN+rVV10 relaxation, perturbation theory with a field and Allen–Feldman sums in our DFT code (102 atoms): 1,050 s on 16 vCPUs (AMD EPYC)."]}